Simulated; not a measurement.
{"formula": "Nb5V", "space_group": "C2/m", "property": "magnetic ground state among collinear orders", "method": {"name": "r²SCAN", "program": "dft", "known_error": "On metals of V to Ni other than oxides and halides in our tests, it told rightly whether a magnet has a net moment or is an antiferromagnet in 82 of 96, made strong magnets' net moments 14% too large on average, and gave moments to 13 of 22 that have no magnetic order. Its competing phases and elements may have used any of our builds. Put on one zero, their energies agreed within 0.13 meV per atom in nine of ten, but about one magnetic run in fifty ended in another state."}, "notes": ["The moments are spins alone, and a site's is that within a sphere whose radius is about 0.4 of its atom's shortest bond.", "A label such as Nb1 counts that element's sites, in the structure's order.", "Plain r²SCAN's moments in the antiferromagnetic metals that we tested were about right where the measured ones are large, but 1 to 2 μB too high where those are about 2 μB or less. Plain r²SCAN also gives moments, small or large, to many metals that have no magnetic order."], "caution": "Some of these results are doubtful; see the notes after them.", "structure": {"cell": {"a": 10.305, "b": 3.28, "c": 6.524, "beta": 108.15}, "sites": [["Nb", "2a", 0, 0, 0], ["Nb", "4i", 0.3334, 0, 0.6642], ["Nb", "4i", 0.337, 0, 0.171], ["V", "2c", 0, 0, 0.5]], "relaxed_in": "r²SCAN", "starting_structure": "a calculated one from the Alexandria database"}, "values": {"magnetic_order": "antiferromagnetic", "kind_of_order_is_decided_in_this_method": true, "net_moment_μB_per_formula_unit": 0.0, "site_moments_μB": {"Nb1": [0.05, -0.05], "Nb2": [0.16, -0.16, 0.04, -0.04], "Nb3": [0.13, -0.13, 0.04, -0.04], "V": [1.5, -1.5]}, "list_of_orders": [{"order": "the ground state's order (spins opposed in half of the V–V pairs at 3.26 Å, 1/4 at 5.37 Å, all at 6.53 Å and 3/4 at 7.20 Å)", "energy_meV_per_magnetic_atom": -53}, {"order": "spins opposed in half of the V–V pairs at 3.26 Å, 1/4 at 5.37 Å, 3/4 at 6.53 Å and 3/4 at 7.20 Å", "energy_meV_per_magnetic_atom": -39}, {"order": "spins opposed in all of the V–V pairs at 3.26 Å, half at 5.37 Å, half at 6.53 Å and half at 7.20 Å", "energy_meV_per_magnetic_atom": -31}, {"order": "spins opposed in half of the V–V pairs at 3.26 Å, 1/4 at 5.37 Å, 3/4 at 6.53 Å and 1/4 at 7.20 Å", "energy_meV_per_magnetic_atom": -30}, {"order": "parallel spins", "energy_meV_per_magnetic_atom": 0}]}, "ground_state": {"method": "r²SCAN", "program": "dft", "energy_above_hull_meV_per_atom": 37}, "notes_on_the_results": {"notes": ["By their coarse meshes of k-points, the list's energies can be several meV off.", "Spins are opposed in half of the V–V pairs at 3.28 Å.", "This is the lowest state found from 12 collinear starts. The list's distances and energies, per V, are from rougher runs with fewer k-points, on the structure to which parallel spins first relaxed. With the two compared states relaxed and with the full k-points, this state lies 50 meV per V below parallel spins. The list leaves out further states, from −30 up.", "By our own fit to the orders' energies, the V–V pairs at 3.26 Å favour opposed spins, yet this order has half of them parallel. So a non-collinear order, which this search leaves out, is likely to be lower.", "In its magnetic order, a distortion strains the crystal by up to 0.2%, which is averaged out in the structure that is given."]}}